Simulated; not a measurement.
{"formula": "Na2Ag2ThTe4", "space_group": "C2/m", "property": "Bader charges", "method": {"name": "r²SCAN+rVV10, with Bader's analysis of the density", "program": "our DFT code", "known_error": "In our tests on over 100 crystals, our DFT code's and VASP's mean charges of an element differed by 0.01 e in the median, and by about 0.3 e at most, in perchlorates, where our DFT code's match a calculation with all the electrons."}, "notes": ["Sites are numbered by element in the order of the structure's list, and are given only where an element's atoms differ by 0.05 e or more.", "A Bader charge is not an oxidation state: in a salt it's usually smaller, and in an alloy it also counts how the atoms share the space.", "Our own script averages the atoms' charges, and gives any maximum of the density on a bond between two like atoms of a non-metal or metalloid to those atoms.", "The values leave out spin–orbit coupling.", "The remaining notes are on the crystal's structure and ground state.", "r²SCAN+rVV10 puts Cu's and Ag's filled d levels too high, so such a compound's gap is typically 0.6 to 1.1 eV too narrow, and can close."], "structure": {"cell": {"a": 15.948, "b": 4.441, "c": 8.235, "beta": 115.06}, "sites": [["Na", "4i", 0.1338, 0, 0.568], ["Ag", "4i", 0.3118, 0, 0.0007], ["Th", "2a", 0, 0, 0], ["Te", "4i", 0.2147, 0, 0.2339], ["Te", "4i", 0.4957, 0, 0.2648]], "relaxed_in": "r²SCAN+rVV10", "starting_structure": "a calculated one from the Alexandria database"}, "values": {"mean_charges_e": {"Na": 0.86, "Ag": 0.06, "Th": 2.02, "Te": -0.97}, "charges_of_unlike_sites_e": {"Te1": -0.86, "Te2": -1.07}, "mean_basin_volumes_Å3": {"Na": 10.8, "Ag": 21.9, "Th": 23.3, "Te": 43.9}}, "ground_state": {"method": "r²SCAN+rVV10", "program": "our DFT code", "energy_above_hull_meV_per_atom": 8, "magnetic_order": "none"}, "run_times": {"this_property": ["Our DFT code, r²SCAN+rVV10 single point with Bader charges (9 atoms, 144 k-points): 51 s on 4 vCPUs (Intel Xeon)."]}}